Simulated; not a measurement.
{"material": "amorphous SiO₂/largely crystalline HfO₂ with an oxide layer of 75% Ba and 25% V", "family": "dipole layers between amorphous silica and largely crystalline hafnia", "design": {"dopant": "V", "codopant": "Ba", "share": 75}, "added_cations_1e14_per_cm2": {"Ba": 5.44, "V": 1.81}, "method": "Learned potentials made this structure. NEP89 quenched the two films, and PET-MAD relaxed them, and then, with every mass set to 25 u, melted the middle of the stack at 5000 K, held it at 3200 K for 4.5 ps, cooled it to 1400 K in 9 ps and then to 100 K, and relaxed it. r²SCAN at 500 eV (PAW, Γ point, dipole correction) then relaxed it for up to 12 steps, towards 0.12 eV/Å. Atoms tagged 0 stayed where the potentials put them, and those tagged 2 moved as one body. The undoped stacks' and crystalline oxides' values were calculated beforehand in the DFT code, with the same PAW files. A threshold shift is the vacuum step of a blank, which is the same stack with a layer of HfO₂, less this stack's.", "check_against_measurements": "This method missed its check: for six elements, differences between mean shifts were 0.32 V off, where 0.25 was allowed and predicting no change gives 0.44. That supports a large change's direction, and not its size. The other quantities are unchecked. No measured shift was compared for Ba. No measured shift was compared for V.", "limits": "There is no silicon channel, gate metal or fixed charge, and the layer was put at the interface by hand. The potentials have no explicit long-range electrostatics. PET-MAD's energies favour large dipoles more than r²SCAN's do, so it probably exaggerates differences between layers. The slab's free faces can set its gap. The melt's height is fixed by an assumed volume for each oxide, which the added thickness mostly repeats.", "note": "This is one small glass. Its step scatters from glass to glass by 0.6 to 1.2 V, depending on the layer, so only the mean of many is a prediction. A state's shares are as the DFT code divides it among the atoms, and another division would give other shares.", "zero_of_the_shifts": "The blank only adds HfO₂ to HfO₂, which should shift nothing, yet its vacuum step lies 0.26 ± 0.05 V from that of the stack with no layer, for an unknown cause. So the zero of these shifts is unsure by about that much, and those from the blank were mostly more negative than the measured ones.", "threshold_shift_of_all_cells_V": {"mean": -1.229, "standard_error": 0.091, "cells": 128, "mean_from_the_stack_with_no_layer": -0.965}, "r2SCAN": {"vacuum_step_hafnia_less_silica_eV": -0.706, "slab_gap_eV": 1.978, "highest_filled_state_shares": {"O": 0.94, "Si": 0.0, "Hf": 0.03, "V": 0.01, "Ba": 0.02}, "lowest_empty_state_shares": {"O": 0.27, "Si": 0.0, "Hf": 0.03, "V": 0.69, "Ba": 0.0}, "threshold_shift_V": -1.123, "largest_force_left_eV_per_angstrom": 0.109, "dopants": {"Ba": {"effective_coordination_number": 4.86, "oxygen_bond_angstrom": 2.654, "share_of_its_oxygens_on_Si": 0.64, "share_of_its_oxygens_on_Hf": 0.4}, "V": {"effective_coordination_number": 4.05, "oxygen_bond_angstrom": 1.74, "share_of_its_oxygens_on_Si": 0.11, "share_of_its_oxygens_on_Hf": 0.78}}, "Si_O_Si_bridges": 43, "oxygens_on_one_Si": 10, "O_O_bonds": 0}, "structure_from_the_learned_potentials": {"cell_angstrom": [10.5, 10.5, 30.0], "elements": "O O Si O O Si O O O O Si Si O Si O O Si Si Si O Si O O O Si Si O O O O Si Si O O O O Si O O O O O Si O Si Si O Si O O O O Si O O O O O O O O Si O Si Si Si O O Si O O O O O Hf O O O O O O Hf Hf Hf Hf O Hf Hf O O O O O O O Hf O Hf O O O O O O Hf O Hf Hf O O Hf O Hf O O O O O Hf Hf Hf O O Hf O O O Hf O O O Hf Hf O O Hf O O O O Hf Hf O O O V O Ba O O Ba Ba O O Ba O Ba O Ba O O V O", "tags": "1001110011011110011100101001010001101000000101000011000101100111111101012112212121111221111122222121122112221122212211111111222211122122121122221111111111111111111", "positions_angstrom": [[9.398, 6.979, 11.401], [4.109, 6.675, 7.517], [1.584, 4.051, 8.041], [7.512, 1.197, 14.339], [7.266, 5.549, 11.14], [1.862, 4.749, 11.211], [2.352, 7.379, 5.764], [8.678, 5.124, 7.658], [2.751, 10.198, 9.953], [8.211, 3.69, 9.603], [1.629, 8.667, 6.485], [8.325, 6.112, 12.28], [0.442, 8.152, 13.177], [2.24, 8.624, 9.637], [7.616, 9.582, 10.107], [1.655, 8.47, 8.111], [7.398, 9.168, 8.574], [10.415, 9.488, 14.02], [8.418, 1.096, 13.048], [5.743, 3.485, 10.702], [3.836, 0.393, 6.342], [2.869, 3.189, 7.573], [4.224, 2.27, 12.744], [0.127, 3.354, 7.876], [10.248, 3.757, 13.32], [7.943, 5.652, 6.294], [7.91, 9.407, 5.474], [0.896, 8.588, 10.61], [6.96, 10.434, 7.653], [1.424, 6.228, 11.656], [5.672, 6.67, 7.937], [6.789, 10.482, 6.033], [5.194, 10.15, 5.792], [3.369, 7.64, 10.083], [5.93, 9.584, 12.304], [5.534, 3.272, 6.699], [0.395, 7.502, 11.712], [0.074, 8.82, 5.997], [6.182, 8.06, 8.633], [6.534, 6.389, 6.606], [7.602, 4.289, 5.421], [2.514, 9.981, 6.09], [3.943, 3.288, 6.343], [5.426, 0.429, 10.112], [9.007, 8.393, 6.199], [6.606, 10.423, 11.137], [3.984, 0.674, 7.948], [2.973, 6.073, 6.511], [8.116, 2.613, 7.324], [3.692, 1.853, 5.589], [8.694, 4.652, 15.994], [1.569, 4.362, 9.664], [9.042, 3.619, 8.172], [3.614, 4.779, 5.689], [7.008, 1.477, 5.388], [0.365, 3.86, 14.856], [8.846, 6.849, 5.647], [1.026, 3.757, 12.257], [7.4, 6.854, 13.314], [8.65, 8.45, 7.798], [5.913, 5.393, 8.905], [3.961, 0.726, 9.545], [9.219, 4.93, 12.978], [10.202, 4.169, 16.379], [4.305, 3.053, 11.374], [6.807, 4.486, 10.007], [9.384, 10.272, 12.923], [3.502, 2.143, 10.22], [7.038, 2.917, 6.158], [9.565, 2.321, 13.03], [1.665, 5.462, 7.262], [3.45, 4.493, 11.472], [0.509, 5.975, 24.605], [0.674, 10.253, 17.539], [2.719, 4.426, 20.439], [8.149, 7.716, 22.597], [5.429, 0.721, 22.792], [1.562, 6.205, 20.395], [8.194, 2.464, 24.551], [3.969, 9.465, 21.018], [0.504, 2.475, 24.61], [5.889, 9.197, 18.488], [2.815, 7.853, 20.342], [10.487, 5.827, 19.159], [5.353, 6.022, 19.175], [0.502, 9.477, 24.612], [6.902, 4.215, 24.178], [7.944, 7.708, 20.398], [9.216, 9.491, 21.005], [4.011, 2.39, 17.055], [7.046, 2.356, 20.768], [1.006, 3.99, 19.447], [8.149, 4.213, 22.593], [8.194, 9.461, 24.557], [5.428, 4.22, 22.788], [1.651, 7.726, 24.183], [0.179, 0.723, 22.794], [2.851, 0.513, 20.465], [2.899, 7.732, 22.596], [3.734, 2.454, 20.553], [9.245, 1.073, 19.182], [8.149, 0.712, 22.598], [5.428, 7.724, 22.79], [9.607, 2.893, 20.843], [5.095, 2.407, 18.622], [0.177, 7.725, 22.796], [4.313, 2.471, 23.077], [6.9, 7.716, 24.181], [6.104, 9.462, 16.606], [1.157, 1.504, 19.779], [1.649, 0.725, 24.186], [8.198, 5.96, 24.551], [9.565, 2.47, 23.08], [6.702, 2.424, 17.25], [5.752, 2.469, 24.605], [2.945, 9.477, 24.556], [0.501, 5.361, 17.139], [1.423, 9.486, 20.482], [7.776, 4.213, 20.584], [10.242, 9.546, 19.229], [7.268, 4.252, 17.334], [8.027, 9.597, 18.731], [3.746, 4.632, 18.78], [7.573, 0.442, 20.446], [2.9, 4.223, 22.592], [2.95, 5.976, 24.547], [2.947, 2.478, 24.554], [9.567, 5.969, 23.079], [5.754, 5.468, 17.01], [6.864, 7.317, 18.611], [4.036, 6.023, 20.92], [9.563, 9.472, 23.083], [6.898, 0.716, 24.183], [6.596, 9.165, 20.734], [5.756, 5.969, 24.602], [4.317, 5.972, 23.074], [9.317, 5.895, 20.926], [0.179, 4.22, 22.794], [1.768, 8.004, 18.426], [5.816, 0.63, 19.21], [1.654, 4.223, 24.181], [4.312, 9.473, 23.081], [5.752, 9.468, 24.609], [2.9, 0.73, 22.599], [7.54, 1.152, 11.673], [10.384, 2.474, 19.344], [9.639, 7.648, 19.018], [8.688, 0.686, 16.533], [1.134, 0.008, 14.17], [9.556, 9.049, 15.286], [3.164, 4.584, 16.332], [1.405, 0.97, 11.988], [4.334, 7.786, 18.935], [2.923, 9.168, 16.1], [5.146, 7.269, 11.726], [3.323, 10.424, 18.547], [7.684, 7.476, 15.754], [8.765, 4.56, 18.79], [4.983, 0.623, 14.774], [10.238, 2.833, 17.353], [6.218, 4.101, 19.173], [2.233, 9.445, 17.528], [6.729, 6.01, 20.738]]}, "structure_after_r2SCAN": {"cell_angstrom": [10.5, 10.5, 30.0], "elements": "O O Si O O Si O O O O Si Si O Si O O Si Si Si O Si O O O Si Si O O O O Si Si O O O O Si O O O O O Si O Si Si O Si O O O O Si O O O O O O O O Si O Si Si Si O O Si O O O O O Hf O O O O O O Hf Hf Hf Hf O Hf Hf O O O O O O O Hf O Hf O O O O O O Hf O Hf Hf O O Hf O Hf O O O O O Hf Hf Hf O O Hf O O O Hf O O O Hf Hf O O Hf O O O O Hf Hf O O O V O Ba O O Ba Ba O O Ba O Ba O Ba O O V O", "tags": "1001110011011110011100101001010001101000000101000011000101100111111101012112212121111221111122222121122112221122212211111111222211122122121122221111111111111111111", "positions_angstrom": [[9.455, 6.93, 11.286], [4.109, 6.675, 7.517], [1.584, 4.051, 8.041], [7.549, 1.058, 14.222], [7.266, 5.561, 11.117], [1.925, 4.704, 11.165], [2.352, 7.379, 5.764], [8.678, 5.124, 7.658], [2.844, 10.118, 9.937], [8.237, 3.699, 9.605], [1.629, 8.667, 6.485], [8.394, 6.088, 12.21], [0.444, 8.014, 13.157], [2.311, 8.558, 9.618], [7.674, 9.547, 10.096], [1.655, 8.47, 8.111], [7.398, 9.168, 8.574], [10.575, 9.455, 13.886], [8.476, 1.016, 12.955], [5.778, 3.45, 10.635], [3.836, 0.393, 6.342], [2.869, 3.189, 7.573], [4.407, 2.351, 12.782], [0.127, 3.354, 7.876], [10.317, 3.691, 13.157], [7.943, 5.652, 6.294], [7.91, 9.407, 5.474], [0.983, 8.536, 10.611], [6.96, 10.434, 7.653], [1.483, 6.16, 11.66], [5.672, 6.67, 7.937], [6.789, 10.482, 6.033], [5.194, 10.15, 5.792], [3.431, 7.554, 10.036], [5.954, 9.572, 12.25], [5.534, 3.272, 6.699], [0.445, 7.424, 11.672], [0.074, 8.82, 5.997], [6.182, 8.06, 8.633], [6.534, 6.389, 6.606], [7.602, 4.289, 5.421], [2.514, 9.981, 6.09], [3.943, 3.288, 6.343], [5.499, 0.415, 10.053], [9.007, 8.393, 6.199], [6.652, 10.399, 11.096], [3.984, 0.674, 7.948], [2.973, 6.073, 6.511], [8.116, 2.613, 7.324], [3.692, 1.853, 5.589], [8.938, 4.578, 15.628], [1.632, 4.369, 9.625], [9.042, 3.619, 8.172], [3.614, 4.779, 5.689], [7.008, 1.477, 5.388], [0.603, 3.807, 14.599], [8.846, 6.849, 5.647], [1.039, 3.63, 12.046], [7.532, 6.85, 13.283], [8.65, 8.45, 7.798], [5.913, 5.393, 8.905], [4.015, 0.688, 9.545], [9.293, 4.859, 12.804], [10.444, 4.196, 16.089], [4.377, 3.035, 11.372], [6.823, 4.492, 9.99], [9.483, 10.218, 12.813], [3.539, 2.079, 10.268], [7.038, 2.917, 6.158], [9.598, 2.258, 12.977], [1.665, 5.462, 7.262], [3.502, 4.463, 11.459], [0.809, 5.953, 24.206], [1.09, 10.143, 17.18], [2.961, 4.377, 20.084], [8.45, 7.695, 22.198], [5.729, 0.699, 22.393], [1.809, 6.153, 20.17], [8.494, 2.443, 24.152], [4.284, 9.378, 20.607], [0.804, 2.454, 24.212], [5.82, 9.261, 18.282], [2.974, 7.818, 20.057], [10.822, 5.978, 18.757], [5.558, 6.024, 18.844], [0.802, 9.456, 24.213], [7.202, 4.194, 23.779], [8.135, 7.696, 20.053], [9.512, 9.406, 20.6], [4.231, 2.312, 16.814], [7.481, 2.382, 20.23], [1.278, 4.099, 18.995], [8.45, 4.192, 22.194], [8.494, 9.44, 24.158], [5.729, 4.199, 22.389], [1.952, 7.705, 23.784], [0.479, 0.701, 22.396], [3.276, 0.498, 20.032], [3.199, 7.71, 22.197], [4.098, 2.471, 20.292], [9.787, 0.993, 18.92], [8.449, 0.691, 22.2], [5.729, 7.702, 22.391], [9.989, 2.948, 20.418], [5.369, 2.504, 18.339], [0.477, 7.704, 22.397], [4.614, 2.45, 22.679], [7.2, 7.695, 23.782], [6.107, 9.475, 16.418], [1.71, 1.663, 19.36], [1.95, 0.704, 23.787], [8.499, 5.939, 24.153], [9.865, 2.448, 22.681], [6.94, 2.47, 16.962], [6.053, 2.447, 24.206], [3.245, 9.456, 24.157], [0.77, 5.414, 16.746], [1.744, 9.563, 20.049], [8.136, 4.278, 20.158], [10.484, 9.461, 18.826], [7.488, 4.315, 16.964], [8.22, 9.795, 18.318], [4.04, 4.516, 18.444], [7.871, 0.435, 20.034], [3.2, 4.202, 22.193], [3.25, 5.954, 24.148], [3.247, 2.457, 24.155], [9.867, 5.948, 22.68], [5.966, 5.513, 16.662], [6.91, 7.466, 18.343], [4.292, 5.973, 20.547], [9.863, 9.451, 22.684], [7.198, 0.694, 23.784], [6.864, 9.206, 20.401], [6.056, 5.948, 24.203], [4.617, 5.951, 22.675], [9.622, 5.923, 20.535], [0.479, 4.199, 22.395], [1.672, 7.815, 18.223], [5.871, 0.684, 19.043], [1.954, 4.202, 23.782], [4.612, 9.451, 22.682], [6.052, 9.447, 24.21], [3.2, 0.708, 22.2], [7.619, 1.121, 11.575], [10.807, 2.487, 18.97], [9.644, 7.638, 18.559], [8.927, 0.834, 16.309], [1.359, -0.098, 13.825], [9.785, 9.162, 15.228], [3.385, 4.478, 15.992], [1.246, 0.901, 11.663], [4.32, 7.666, 18.514], [3.032, 8.723, 15.786], [5.175, 7.246, 11.789], [3.668, 10.151, 18.112], [7.838, 7.66, 15.723], [9.012, 4.747, 18.338], [5.004, 0.603, 14.701], [10.534, 2.863, 17.07], [6.521, 4.187, 18.821], [2.478, 9.138, 17.234], [6.988, 6.01, 20.397]]}, "run_times": ["melt and quench of 2 cells with the learned potential PET-MAD, 64 runs (163 atoms): 2,195 to 5,053 s each on 4 vCPUs (AMD EPYC, Intel Xeon).", "r²SCAN relaxation, 128 runs (163 atoms): 127 to 901 s each on 16 vCPUs (AMD EPYC, Intel Xeon).", "HSE06 single point, 4 runs (163 atoms): 440 to 866 s each on 16 vCPUs (AMD EPYC, Intel Xeon)."]}